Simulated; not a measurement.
{"formula": "Mn2ZnC", "space_group": "P6_3/mmc", "property": "altermagnetism and spin splitting", "method": {"name": "r²SCAN", "program": "dft", "known_error": "Its classing of a given order agreed with a second analysis for all 137 antiferromagnets in our tests, and r²SCAN overstated the largest splitting by 40% in the one metal that we set against photoemission (Yang et al., arXiv:2405.12575)."}, "notes": ["The remaining notes are on the crystal's structure and ground state.", "r²SCAN can give a metal moments that are too large, or that the real one lacks, and can choose the wrong order."], "caution": "The crystal's structure or ground state is in some doubt; see the notes after the results.", "values": {"is_altermagnet": true, "largest_spin_moment_within_a_sphere_μB": 2.55, "wave_type": "g", "mean_splitting_in_the_top_1_eV_of_filled_states_eV": 0.041, "mean_splitting_in_the_bottom_1_eV_of_empty_states_eV": 0.029, "largest_splitting_in_those_filled_states_eV": 0.222, "largest_spin_polarisation_of_a_current_percent": 0, "is_clearly_below_other_sorts_of_order": false, "best_other_order_less_best_altermagnet_meV_per_magnetic_atom": 3.4}, "structure": {"cell": {"a": 2.872, "c": 12.804}, "sites": [["Mn", "4f", "1/3", "2/3", 0.5842], ["Zn", "2c", "1/3", "2/3", 0.25], ["C", "2a", 0, 0, 0]], "relaxed_in": "r²SCAN", "starting_structure": "a calculated one, made by putting other elements into a structure from the Materials Project or the Crystallography Open Database and relaxing it with the learned potential PET-OMat"}, "ground_state": {"method": "r²SCAN", "program": "dft", "energy_above_hull_meV_per_atom": 20, "magnetic_order": "antiferromagnetic", "kind_of_order_is_decided_in_this_method": false}, "notes_on_the_results": {"notes": ["In the calculated order, spins are parallel out to 3.96 Å, and opposed in all of the Mn–Mn pairs at 4.24 Å and in none at 4.89 Å. The real crystal's pattern can be another.", "It is an altermagnet, of g-wave type. No translation or inversion takes one spin's atoms to the other's, but a sixfold screw rotation does. So the two spins' bands are split, with a sign that changes across four surfaces through Γ. Of the orders that were searched, the best that isn't an altermagnet lies within 4 meV per Mn of it, which is too close to rank. An order that alternates from cell to cell is no altermagnet. For each of the 3 distinct ways to double the cell, the one that is most like this order was also run, with no atom moved from this order's own relaxed structure. The lowest of those, which alternates across the (001) planes, lies 4.1 meV per Mn higher. The energy that is given for the best other order counts the lowest of the doubled cells too.", "The splittings leave out spin–orbit coupling, and are between each band and the same band of the other spin at its k-point. A mean splitting is over a mesh of 1,009 k-points that is skewed to keep off the planes where symmetry allows no splitting. The largest splitting found in the top 1 eV of the filled states is 0.22 eV, between −0.79 and −0.57 eV from the Fermi level, at a point near k = (0.31, 0.18, 0.34). Bands are paired in order of energy, which understates a splitting where they cross. By its symmetry, a current is unpolarised in every direction. Here k is in the reciprocal axes of the conventional cell.", "The remaining notes are on the crystal's structure and ground state.", "The magnetic order is undecided, since the lowest states are too close to rank with confidence."]}, "run_times": {"this_property": ["r²SCAN single point with band energies (8 atoms, 1,156 k-points, bands at 504 k-points, spin-polarised): 20 s on 16 vCPUs (AMD EPYC).", "r²SCAN single point (8 atoms, 784 k-points, spin-polarised): 18 s on 4 vCPUs (Intel Xeon).", "r²SCAN single point, 3 runs (16 atoms, 392 k-points, spin-polarised): 13 to 21 s each on 16 vCPUs (AMD EPYC), summing to 53 s.", "Together these used 21 vCPU-minutes."]}}